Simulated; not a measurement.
{"formula": "TlCdCoCl5", "space_group": "C2/c", "property": "refractive index and optical absorption", "method": {"name": "r²SCAN+U+rVV10 by independent particles, moved to HSE06's gap, without excitons, local fields, phonons or spin–orbit coupling", "program": "dft", "known_error": "We have no test on magnets, and in our tests on 54 other crystals with direct gaps over 1.2 eV, it missed the refractive index measured below the gap by 3% on average."}, "notes": ["In a magnet one shift for all transitions is crude, and those within an ion's own shell, which colour many such crystals, are missing. If p, d or f levels of Tl form a band edge, spin–orbit coupling mixes them, which can brighten a weak or forbidden transition, though not one that parity forbids.", "The onsets share the error of HSE06's gap. In our tests on 44 magnetic insulators of 3d metals, HSE06 missed the measured gap, mostly an edge of absorption, by 0.7 eV on average, and was usually too wide.", "The remaining notes are on the crystal's structure and ground state.", "In our tests on five chlorides and bromides, the gap in r²SCAN with a U was up to 1.5 eV too narrow.", "r²SCAN+U+rVV10 can choose the wrong magnetic order, or give one to a crystal that really has none."], "caution": "The crystal's structure or ground state is in some doubt; see the notes after the results.", "values": {"refractive_index_at_long_wavelengths": 1.86, "electronic_permittivity": 3.45, "refractive_index_at_589_nm": 1.9, "refractive_index_at_589_nm_by_polarisation": {"at 24° from a": 1.88, "at 46° from c": 1.9, "along b": 1.91}, "birefringence_at_long_wavelengths": 0.025, "birefringence_at_589_nm": 0.027, "abbe_number": 29, "onset_of_direct_absorption_at_1_per_μm_eV": 4.22, "onset_above_band_gap_eV": 0.17, "onset_of_direct_absorption_at_10_per_μm_eV": 5.37, "direct_absorption_at_589_nm_per_μm": 0, "efficiency_of_an_ideal_solar_cell_0.5_μm_thick_by_direct_absorption_percent": 0.0}, "structure": {"cell": {"a": 8.636, "b": 11.688, "c": 9.162, "beta": 112.02}, "sites": [["Tl", "4e", 0, 0.3509, 0.25], ["Cd", "4a", 0, 0, 0], ["Co", "4e", 0, 0.6844, 0.25], ["Cl", "4e", 0, 0.0853, 0.25], ["Cl", "8f", 0.119, 0.2067, 0.6146], ["Cl", "8f", 0.1844, 0.4241, 0.9472]], "relaxed_in": "r²SCAN+U+rVV10 (U = 2.3 eV on Co)", "starting_structure": "a calculated one from the Alexandria database"}, "ground_state": {"method": "r²SCAN+U+rVV10", "program": "dft", "energy_above_hull_meV_per_atom": 52, "magnetic_order": "antiferromagnetic", "kind_of_order_is_decided_in_this_method": false}, "notes_on_the_results": {"notes": ["Every transition is moved up by 0.87 eV, which makes the least direct gap 4.13 eV, as in HSE06. The band gap in HSE06 is 4.05 eV, and without phonons nothing is absorbed between the two.", "The transition across r²SCAN+U+rVV10's least direct gap is weak: its Kane energy 2|p|²/m is 0.03 eV, as a mean over polarisations. The first transition at that point whose mean Kane energy is 1 eV or more lies 1.46 eV higher.", "The polarisations' onsets lie close together: their spread, from where one reaches 1 per μm to where all do, is 0.07 eV.", "Up to 11 eV, the mean ε₂, smoothed by 0.1 eV, has peaks of 0.51 at 4.4 eV, 5.2 at 7.1 eV and 3.8 at 10.2 eV.", "The remaining notes are on the crystal's structure and ground state.", "The magnetic order is undecided, since the lowest states are too close to rank with confidence.", "The gap depends on the order: in r²SCAN+U+rVV10 and on the same k-points, another state, with a net moment of 3.0 μB per formula unit, has a gap that is 0.16 eV narrower."]}, "run_times": {"this_property": ["HSE06 single point with band energies (32 atoms, 8 k-points, bands at 5 k-points, spin-polarised): 76 s on 32 vCPUs (Intel Xeon).", "r²SCAN+U+rVV10 single point with independent-particle optics (32 atoms, 48 k-points, 24-point k-mesh for the optics, 343 bands, k·p interpolation between the k-points, spin-polarised): 5.7 min on 16 vCPUs (Intel Xeon).", "r²SCAN+U+rVV10 single point with independent-particle optics (32 atoms, 48 k-points, 1 k-point for the optics, 86 empty bands, spin-polarised): 2.0 min on 16 vCPUs (Intel Xeon).", "Together these used 2.7 vCPU-hours."]}}